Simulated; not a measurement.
{"formula": "GaIF", "space_group": "P-1", "property": "refractive index and optical absorption", "method": {"name": "r²SCAN+rVV10 by independent particles, moved to HSE06's gap, without excitons, local fields, phonons or spin–orbit coupling", "program": "dft", "known_error": "In our tests on 54 crystals with direct gaps over 1.2 eV, it missed the refractive index measured below the gap by 3% on average, while Abbe numbers were about a quarter too high, and absorption near the edge was often only half the measured."}, "notes": ["Local fields would lower the index and the absorption most for light polarised perpendicular to its chains. If p, d or f levels of I form a band edge, spin–orbit coupling mixes them, which can brighten a weak or forbidden transition, though not one that parity forbids, and can shrink the spread between polarisations.", "The onsets share the error of HSE06's gap. In our tests on 31 oxides and halides of Zn, Cd, Ga, In, Ge, Sn or Sb, HSE06's gap was nearly always narrower than the measured one, by 0.55 eV on average.", "Coordinates of k are in the reciprocal axes of the conventional cell.", "The remaining notes are on the crystal's structure and ground state.", "The gap of a halide in r²SCAN+rVV10 is typically 25 to 35% too narrow, by our tests.", "With spin–orbit coupling a gap in r²SCAN+rVV10 is usually too narrow, so it needn't be nearer the real one than the gap without."], "caution": "Some of these results are doubtful; see the notes after them.", "values": {"refractive_index_at_long_wavelengths": 1.94, "electronic_permittivity": 3.78, "refractive_index_at_589_nm": 2.02, "refractive_index_at_589_nm_by_polarisation": {"at 16° from b": 1.78, "at 25° from a": 1.81, "at 22° from c": 2.41}, "birefringence_at_long_wavelengths": 0.526, "birefringence_at_589_nm": 0.628, "abbe_number": 16, "onset_of_direct_absorption_at_1_per_μm_eV": 3.72, "onset_above_band_gap_eV": 0.59, "onset_of_direct_absorption_at_10_per_μm_eV": 4.17, "direct_absorption_at_589_nm_per_μm": 0, "efficiency_of_an_ideal_solar_cell_0.5_μm_thick_by_direct_absorption_percent": 0.9}, "structure": {"cell": {"a": 4.592, "b": 4.43, "c": 9.319, "alpha": 89.7, "beta": 87.7, "gamma": 61.39}, "sites": [["Ga", "2i", 0.2262, 0.4424, 0.0754], ["I", "2i", 0.3714, 0.3135, 0.329], ["F", "2i", 0.3503, 0.8093, 0.0313]], "relaxed_in": "r²SCAN+rVV10", "starting_structure": "a calculated one from the Alexandria database"}, "ground_state": {"method": "r²SCAN+rVV10", "program": "dft", "energy_above_hull_meV_per_atom": 71, "magnetic_order": "none"}, "notes_on_the_results": {"notes": ["Every transition is moved up by 0.67 eV, which makes the least direct gap 3.38 eV, as in HSE06. The band gap in HSE06 is 3.13 eV, and without phonons nothing is absorbed between the two.", "The transition across r²SCAN+rVV10's least direct gap, at the zone-boundary point k = (0.5, 0, 0), is weak: its Kane energy 2|p|²/m is 0.42 eV, as a mean over polarisations. The first transition at that point whose mean Kane energy is 1 eV or more lies 0.71 eV higher.", "Direct absorption that is under 1 per μm, but can still matter in a thick piece, begins at the least direct gap of 3.38 eV.", "Some polarisation reaches 1 per μm at 3.42 eV, and at 4.19 eV all of them do, a spread of 0.77 eV. The first polarisation lies at 47° from a and the last at 31° from a, 76° apart.", "Up to 10 eV, the mean ε₂, smoothed by 0.1 eV, has peaks of 5.9 at 5.3 eV and 4.5 at 8.9 eV.", "Sunlight (AM1.5G) offers 1.2 mA/cm² above the band gap of 3.13 eV, of which a film 500 nm thick on a mirror, with no reflection at its front, absorbs 0.3 by direct transitions. With only the radiative loss of a perfect absorber with that gap, a film's efficiency would be 0.9%.", "Spin–orbit coupling, which is left out, narrows the least direct gap by 0.09 eV, and may move the onsets by as much."]}, "run_times": {"this_property": ["HSE06 single point with band energies (6 atoms, 60 k-points, bands at 6 k-points): 20 s on 16 vCPUs (Intel Xeon).", "r²SCAN+rVV10 single point with independent-particle optics (6 atoms, 120 k-points, 60-point k-mesh for the optics, 68 bands, k·p interpolation between the k-points): 42 s on 4 vCPUs (Intel Xeon).", "r²SCAN+rVV10 single point with independent-particle optics (6 atoms, 120 k-points, 1 k-point for the optics, 14 empty bands): 44 s on 4 vCPUs (Intel Xeon).", "Together these used 11 vCPU-minutes."]}}